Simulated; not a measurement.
{"formula": "Ca4Mn2O7", "space_group": "Cmce", "property": "electronic permittivity and Born charges", "method": {"name": "HSE06 perturbation theory, with the ions held, on the structure from r²SCAN+U (U = 1.7 eV on Mn), in its magnetic order", "program": "dft", "known_error": "In our tests of HSE06 on 15 magnetic insulators, beside four in which it gave no value or didn't finish, the electronic permittivity was typically 6% from the measured one, and no crystal's mean error was much over 10%, except in two compounds of Eu, whose values were 20 and 51% too high."}, "notes": ["The indices and the reflectance, at normal incidence, hold well below the gap and above the vibrations, and the polarisability is by Clausius and Mossotti's relation. A single permittivity is a mean over directions, and the single index and the reflectance follow from the mean electronic permittivity. The principal indices are listed lowest first, and the birefringence is their spread.", "Tensors have x along a and y in the plane of a and b, and a Born tensor is that of the atom at its site's listed position, with a row for each direction of the field. An element's sites are numbered in the structure's order.", "The structure's stability wasn't tested in HSE06.", "The remaining notes are on the crystal's structure and ground state.", "In our tests on oxides, the gap in r²SCAN with a U missed measured ones by 0.5 eV on average, and was about as often too wide as too narrow.", "r²SCAN+U can choose the wrong magnetic order, or give one to a crystal that really has none."], "values": {"electronic_permittivity": 4.06, "refractive_index": 2.02, "principal_refractive_indices": [1.989, 2.011, 2.047], "birefringence": 0.058, "reflectance_below_the_gap": 0.113, "electronic_polarisability_Å3_per_formula_unit": 19.5, "electronic_permittivity_tensor": [[4.19, 0, 0], [0, 4.05, 0], [0, 0, 3.96]], "born_charges_e": [{"site": "Ca", "mean": 2.43, "tensor": [[2.65, -0.01, -0.09], [-0.12, 2.29, 0.23], [-0.07, 0.06, 2.35]]}, {"site": "Mn", "mean": 3.12, "tensor": [[3.27, 0, 0], [0, 3.31, 0.54], [0, 0.99, 2.77]]}, {"site": "O1", "mean": -2.32, "tensor": [[-1.49, 0, 0], [0, -2.91, 1.04], [0, 1.31, -2.56]]}, {"site": "O2", "mean": -2.29, "tensor": [[-1.55, 0, 0], [0, -2.9, -0.84], [0, -0.85, -2.43]]}, {"site": "O3", "mean": -2.26, "tensor": [[-3.14, 0.01, 0.02], [0.01, -1.77, 0.07], [-0.03, -0.03, -1.88]]}]}, "structure": {"cell": {"a": 12.224, "b": 5.266, "c": 10.055}, "sites": [["Ca", "16g", 0.1516, 0.2128, 0.1246], ["Mn", "8f", 0, 0.2297, 0.376], ["O", "4a", 0, 0, 0], ["O", "8f", 0, 0.0853, 0.6998], ["O", "16g", 0.1604, 0.2297, 0.3809]], "relaxed_in": "r²SCAN+U (U = 1.7 eV on Mn)", "starting_structure": "a calculated one from the Materials Project"}, "ground_state": {"method": "r²SCAN+U", "program": "dft", "energy_above_hull_meV_per_atom": 28, "magnetic_order": "antiferromagnetic"}, "run_times": {"this_property": ["HSE06 single point (26 atoms, 16 k-points, spin-polarised): 4.3 min on 16 vCPUs (AMD EPYC).", "HSE06 DFPT permittivity and Born charges with their ground state (26 atoms, 16 k-points, spin-polarised): 20 min on 32 vCPUs (AMD EPYC).", "Together these used 12 vCPU-hours."]}}